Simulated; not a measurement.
{"formula": "CH3N4NaO2", "space_group": "P2_1/c", "property": "infrared spectrum", "method": {"name": "r²SCAN+rVV10, from the harmonic vibrations at Γ and the Born charges, with the response to a field in r²SCAN", "program": "dft", "known_error": "In our tests of r²SCAN on 200 measured infrared and Raman lines of 41 crystals, half of the frequencies were within 1.6% and nine in ten within 7%, soft ones worst, but no intensity was compared with a measurement."}, "notes": ["By symmetry, the optical modes are 33Ag + 33Bg, seen in Raman spectra alone; and 32Au + 31Bu, seen in infrared spectra alone.", "Only a few kinds of bond are examined in naming a mode's motion, so it may also stretch others.", "The lines are at their harmonic, transverse frequencies. Stability away from Γ wasn't calculated. Intensities are areas, averaged over directions and for a mole of the formula as it's written. A relative one has the largest as 100, and is null where symmetry forbids the line. Brackets give the direction of the field that is absorbed. Only the main shares of the kinetic energy are given.", "Harmonic stretches of bonds to H lie several per cent above the real ones.", "The remaining notes are on the crystal's structure and ground state.", "The gap in r²SCAN+rVV10 is typically 20 to 30% too narrow, by our tests."], "caution": "Some of these results are doubtful; see the notes after them.", "structure": {"cell": {"a": 3.433, "b": 15.153, "c": 8.569, "beta": 107.64}, "sites": [["Na", "4e", 0.1402, 0.0735, 0.3713], ["C", "4e", 0.0534, 0.6364, 0.8155], ["O", "4e", 0.2093, 0.581, 0.9263], ["O", "4e", 0.4753, 0.0487, 0.1744], ["N", "4e", 0.0975, 0.2364, 0.3163], ["N", "4e", 0.1268, 0.7251, 0.8225], ["N", "4e", 0.2243, 0.1224, 0.8333], ["N", "4e", 0.3043, 0.2013, 0.9068], ["H", "4e", 0.3264, 0.7392, 0.4176], ["H", "4e", 0.3611, 0.0718, 0.0644], ["H", "4e", 0.5333, 0.5137, 0.6586]], "relaxed_in": "r²SCAN+rVV10", "starting_structure": "a measured one from the Crystallography Open Database"}, "values": {"infrared_active_lines": 63, "strongest_line_cm-1": 2910, "its_intensity_km_per_mol": 2765, "total_intensity_km_per_mol": 8406, "highest_polar_longitudinal_frequency_cm-1": 3692, "lines": [{"frequency_cm-1": 33, "symmetry": "Au (∥ b)", "relative_intensity": 0, "raman_active": false, "kinetic_energy": "O 46%, Na 33%"}, {"frequency_cm-1": 48, "symmetry": "Ag", "relative_intensity": null, "raman_active": true, "kinetic_energy": "N 82%", "motion": "shifts CHON₄ groups"}, {"frequency_cm-1": 66, "symmetry": "Ag", "relative_intensity": null, "raman_active": true, "kinetic_energy": "N 51%, O 24%", "motion": "shifts CHON₄ groups"}, {"frequency_cm-1": 76, "symmetry": "Bu (⊥ b)", "relative_intensity": 0, "raman_active": false, "kinetic_energy": "N 55%, O 25%, Na 18%"}, {"frequency_cm-1": 78, "symmetry": "Bg", "relative_intensity": null, "raman_active": true, "kinetic_energy": "O 43%, Na 28%, N 26%"}, {"frequency_cm-1": 85, "symmetry": "Au (∥ b)", "relative_intensity": 0, "raman_active": false, "kinetic_energy": "N 40%, O 32%, Na 23%"}, {"frequency_cm-1": 88, "symmetry": "Bg", "relative_intensity": null, "raman_active": true, "kinetic_energy": "N 66%", "motion": "shifts CHON₄ groups"}, {"frequency_cm-1": 94, "symmetry": "Ag", "relative_intensity": null, "raman_active": true, "kinetic_energy": "O 46%, Na 30%, N 19%"}, {"frequency_cm-1": 103, "symmetry": "Au (∥ b)", "relative_intensity": 0, "raman_active": false, "kinetic_energy": "N 65%, Na 17%"}, {"frequency_cm-1": 117, "symmetry": "Bu (⊥ b)", "relative_intensity": 0, "raman_active": false, "kinetic_energy": "N 61%, O 22%"}, {"frequency_cm-1": 118, "symmetry": "Bg", "relative_intensity": null, "raman_active": true, "kinetic_energy": "O 48%, N 25%, Na 19%", "motion": "turns CHON₄ groups"}, {"frequency_cm-1": 119, "symmetry": "Bu (⊥ b)", "relative_intensity": 0, "raman_active": false, "kinetic_energy": "O 42%, N 29%, Na 17%"}, {"frequency_cm-1": 122, "symmetry": "Ag", "relative_intensity": null, "raman_active": true, "kinetic_energy": "N 43%, O 34%"}, {"frequency_cm-1": 127, "symmetry": "Bg", "relative_intensity": null, "raman_active": true, "kinetic_energy": "N 68%, O 19%", "motion": "shifts CHON₄ groups"}, {"frequency_cm-1": 132, "symmetry": "Ag", "relative_intensity": null, "raman_active": true, "kinetic_energy": "N 45%, O 41%", "motion": "turns CHON₄ groups"}, {"frequency_cm-1": 138, "symmetry": "Au (∥ b)", "relative_intensity": 0, "raman_active": false, "kinetic_energy": "N 60%, O 29%", "motion": "turns CHON₄ groups"}, {"frequency_cm-1": 139, "symmetry": "Bu (⊥ b)", "relative_intensity": 0, "raman_active": false, "kinetic_energy": "O 63%, N 25%"}, {"frequency_cm-1": 140, "symmetry": "Bg", "relative_intensity": null, "raman_active": true, "kinetic_energy": "N 67%, O 18%", "motion": "turns CHON₄ groups"}, {"frequency_cm-1": 145, "symmetry": "Ag", "relative_intensity": null, "raman_active": true, "kinetic_energy": "O 45%, N 39%", "motion": "turns CHON₄ groups"}, {"frequency_cm-1": 150, "symmetry": "Au (∥ b)", "relative_intensity": 0, "raman_active": false, "kinetic_energy": "O 47%, N 39%", "motion": "turns CHON₄ groups"}, {"frequency_cm-1": 153, "symmetry": "Bg", "relative_intensity": null, "raman_active": true, "kinetic_energy": "O 54%, Na 20%, N 15%"}, {"frequency_cm-1": 157, "symmetry": "Au (∥ b)", "relative_intensity": 0, "raman_active": false, "kinetic_energy": "N 47%, O 32%"}, {"frequency_cm-1": 163, "symmetry": "Bg", "relative_intensity": null, "raman_active": true, "kinetic_energy": "O 44%, N 39%"}, {"frequency_cm-1": 165, "symmetry": "Ag", "relative_intensity": null, "raman_active": true, "kinetic_energy": "Na 37%, N 30%, O 27%"}, {"frequency_cm-1": 172, "symmetry": "Bu (⊥ b)", "relative_intensity": 2, "raman_active": false, "kinetic_energy": "N 43%, O 28%, Na 21%"}, {"frequency_cm-1": 180, "symmetry": "Ag", "relative_intensity": null, "raman_active": true, "kinetic_energy": "N 55%, O 33%", "motion": "turns CHON₄ groups"}, {"frequency_cm-1": 183, "symmetry": "Bu (⊥ b)", "relative_intensity": 0, "raman_active": false, "kinetic_energy": "N 61%, O 27%", "motion": "turns CHON₄ groups"}, {"frequency_cm-1": 189, "symmetry": "Au (∥ b)", "relative_intensity": 0, "raman_active": false, "kinetic_energy": "O 45%, N 29%"}, {"frequency_cm-1": 194, "symmetry": "Bg", "relative_intensity": null, "raman_active": true, "kinetic_energy": "Na 43%, O 29%, N 23%"}, {"frequency_cm-1": 201, "symmetry": "Bg", "relative_intensity": null, "raman_active": true, "kinetic_energy": "N 39%, O 27%, Na 25%"}, {"frequency_cm-1": 204, "symmetry": "Bu (⊥ b)", "relative_intensity": 2, "raman_active": false, "kinetic_energy": "Na 63%, O 25%"}, {"frequency_cm-1": 208, "symmetry": "Ag", "relative_intensity": null, "raman_active": true, "kinetic_energy": "O 46%, N 26%, Na 20%"}, {"frequency_cm-1": 210, "symmetry": "Ag", "relative_intensity": null, "raman_active": true, "kinetic_energy": "Na 54%, O 34%"}, {"frequency_cm-1": 211, "symmetry": "Au (∥ b)", "relative_intensity": 0, "raman_active": false, "kinetic_energy": "Na 59%, O 27%"}, {"frequency_cm-1": 215, "symmetry": "Bg", "relative_intensity": null, "raman_active": true, "kinetic_energy": "Na 50%, O 34%"}, {"frequency_cm-1": 215, "symmetry": "Bu (⊥ b)", "relative_intensity": 0, "raman_active": false, "kinetic_energy": "Na 47%, O 36%"}, {"frequency_cm-1": 222, "symmetry": "Au (∥ b)", "relative_intensity": 2, "raman_active": false, "kinetic_energy": "Na 59%, O 18%, N 16%"}, {"frequency_cm-1": 223, "symmetry": "Ag", "relative_intensity": null, "raman_active": true, "kinetic_energy": "Na 69%, O 23%"}, {"frequency_cm-1": 235, "symmetry": "Bg", "relative_intensity": null, "raman_active": true, "kinetic_energy": "Na 45%, O 30%, N 17%"}, {"frequency_cm-1": 236, "symmetry": "Bu (⊥ b)", "relative_intensity": 0, "raman_active": false, "kinetic_energy": "O 51%, Na 21%, N 18%"}, {"frequency_cm-1": 243, "symmetry": "Au (∥ b)", "relative_intensity": 0, "raman_active": false, "kinetic_energy": "O 52%, N 36%"}, {"frequency_cm-1": 277, "symmetry": "Au (∥ b)", "relative_intensity": 0, "raman_active": false, "kinetic_energy": "Na 49%, O 43%"}, {"frequency_cm-1": 280, "symmetry": "Bu (⊥ b)", "relative_intensity": 1, "raman_active": false, "kinetic_energy": "Na 51%, O 40%"}, {"frequency_cm-1": 284, "symmetry": "Ag", "relative_intensity": null, "raman_active": true, "kinetic_energy": "O 52%, Na 39%", "motion": "shifts H₂O groups"}, {"frequency_cm-1": 285, "symmetry": "Bg", "relative_intensity": null, "raman_active": true, "kinetic_energy": "O 51%, Na 39%", "motion": "shifts H₂O groups"}, {"frequency_cm-1": 347, "symmetry": "Ag", "relative_intensity": null, "raman_active": true, "kinetic_energy": "N 62%, O 30%", "motion": "bends CHON₄ groups"}, {"frequency_cm-1": 348, "symmetry": "Bg", "relative_intensity": null, "raman_active": true, "kinetic_energy": "N 60%, O 32%", "motion": "bends CHON₄ groups"}, {"frequency_cm-1": 350, "symmetry": "Au (∥ b)", "relative_intensity": 0, "raman_active": false, "kinetic_energy": "N 59%, O 33%", "motion": "bends CHON₄ groups"}, {"frequency_cm-1": 350, "symmetry": "Bu (⊥ b)", "relative_intensity": 0, "raman_active": false, "kinetic_energy": "N 61%, O 30%", "motion": "bends CHON₄ groups"}, {"frequency_cm-1": 493, "symmetry": "Au (∥ b)", "relative_intensity": 1, "raman_active": false, "kinetic_energy": "H 95%", "motion": "turns H₂O groups"}, {"frequency_cm-1": 494, "symmetry": "Bu (⊥ b)", "relative_intensity": 5, "raman_active": false, "kinetic_energy": "H 85%", "motion": "turns H₂O groups"}, {"frequency_cm-1": 502, "symmetry": "Ag", "relative_intensity": null, "raman_active": true, "kinetic_energy": "O 38%, N 29%, H 25%", "motion": "bends CHON₄ groups"}, {"frequency_cm-1": 512, "symmetry": "Bg", "relative_intensity": null, "raman_active": true, "kinetic_energy": "H 96%", "motion": "turns H₂O groups"}, {"frequency_cm-1": 513, "symmetry": "Ag", "relative_intensity": null, "raman_active": true, "kinetic_energy": "H 83%", "motion": "turns H₂O groups"}, {"frequency_cm-1": 516, "symmetry": "Bu (⊥ b)", "relative_intensity": 0, "raman_active": false, "kinetic_energy": "O 40%, N 34%, H 17%", "motion": "bends CHON₄ groups"}, {"frequency_cm-1": 522, "symmetry": "Au (∥ b)", "relative_intensity": 2, "raman_active": false, "kinetic_energy": "O 42%, N 36%", "motion": "bends CHON₄ groups"}, {"frequency_cm-1": 527, "symmetry": "Bg", "relative_intensity": null, "raman_active": true, "kinetic_energy": "N 40%, O 40%", "motion": "bends CHON₄ groups"}, {"frequency_cm-1": 583, "symmetry": "Ag", "relative_intensity": null, "raman_active": true, "kinetic_energy": "H 89%", "motion": "turns H₂O groups"}, {"frequency_cm-1": 585, "symmetry": "Bg", "relative_intensity": null, "raman_active": true, "kinetic_energy": "H 91%", "motion": "turns H₂O groups"}, {"frequency_cm-1": 651, "symmetry": "Au (∥ b)", "relative_intensity": 5, "raman_active": false, "kinetic_energy": "H 90%", "motion": "turns H₂O groups"}, {"frequency_cm-1": 666, "symmetry": "Bu (⊥ b)", "relative_intensity": 0, "raman_active": false, "kinetic_energy": "H 94%", "motion": "turns H₂O groups"}, {"frequency_cm-1": 703, "symmetry": "Au (∥ b)", "relative_intensity": 0, "raman_active": false, "kinetic_energy": "N 62%, H 33%", "motion": "bends CHON₄ groups"}, {"frequency_cm-1": 703, "symmetry": "Bg", "relative_intensity": null, "raman_active": true, "kinetic_energy": "N 66%, H 29%", "motion": "bends CHON₄ groups"}, {"frequency_cm-1": 705, "symmetry": "Bu (⊥ b)", "relative_intensity": 6, "raman_active": false, "kinetic_energy": "H 77%, N 18%", "motion": "turns H₂O groups"}, {"frequency_cm-1": 706, "symmetry": "Ag", "relative_intensity": null, "raman_active": true, "kinetic_energy": "H 70%, N 26%", "motion": "turns H₂O groups"}, {"frequency_cm-1": 710, "symmetry": "Bg", "relative_intensity": null, "raman_active": true, "kinetic_energy": "H 69%, N 26%", "motion": "turns H₂O groups"}, {"frequency_cm-1": 710, "symmetry": "Au (∥ b)", "relative_intensity": 0, "raman_active": false, "kinetic_energy": "H 65%, N 31%", "motion": "turns H₂O groups"}, {"frequency_cm-1": 714, "symmetry": "Bu (⊥ b)", "relative_intensity": 0, "raman_active": false, "kinetic_energy": "N 76%, H 18%", "motion": "bends CHON₄ groups"}, {"frequency_cm-1": 715, "symmetry": "Ag", "relative_intensity": null, "raman_active": true, "kinetic_energy": "N 69%, H 25%", "motion": "bends CHON₄ groups"}, {"frequency_cm-1": 765, "symmetry": "Ag", "relative_intensity": null, "raman_active": true, "kinetic_energy": "C 64%, N 31%", "motion": "bends CHON₄ groups"}, {"frequency_cm-1": 765, "symmetry": "Bu (⊥ b)", "relative_intensity": 2, "raman_active": false, "kinetic_energy": "C 64%, N 30%", "motion": "bends CHON₄ groups"}, {"frequency_cm-1": 766, "symmetry": "Bg", "relative_intensity": null, "raman_active": true, "kinetic_energy": "C 65%, N 31%", "motion": "bends CHON₄ groups"}, {"frequency_cm-1": 767, "symmetry": "Au (∥ b)", "relative_intensity": 0, "raman_active": false, "kinetic_energy": "C 65%, N 30%", "motion": "bends CHON₄ groups"}, {"frequency_cm-1": 791, "symmetry": "Bu (⊥ b)", "relative_intensity": 1, "raman_active": false, "kinetic_energy": "O 49%, N 37%", "motion": "bends CHON₄ groups"}, {"frequency_cm-1": 791, "symmetry": "Ag", "relative_intensity": null, "raman_active": true, "kinetic_energy": "O 50%, N 37%", "motion": "bends CHON₄ groups"}, {"frequency_cm-1": 803, "symmetry": "Au (∥ b)", "relative_intensity": 0, "raman_active": false, "kinetic_energy": "O 49%, N 37%", "motion": "bends CHON₄ groups"}, {"frequency_cm-1": 803, "symmetry": "Bg", "relative_intensity": null, "raman_active": true, "kinetic_energy": "O 49%, N 36%", "motion": "bends CHON₄ groups"}, {"frequency_cm-1": 913, "symmetry": "Au (∥ b)", "relative_intensity": 0, "raman_active": false, "kinetic_energy": "H 91%", "motion": "bends CHON₄ groups"}, {"frequency_cm-1": 914, "symmetry": "Bg", "relative_intensity": null, "raman_active": true, "kinetic_energy": "H 91%", "motion": "bends CHON₄ groups"}, {"frequency_cm-1": 917, "symmetry": "Ag", "relative_intensity": null, "raman_active": true, "kinetic_energy": "H 95%", "motion": "bends CHON₄ groups"}, {"frequency_cm-1": 917, "symmetry": "Bu (⊥ b)", "relative_intensity": 5, "raman_active": false, "kinetic_energy": "H 95%", "motion": "bends CHON₄ groups"}, {"frequency_cm-1": 1019, "symmetry": "Au (∥ b)", "relative_intensity": 0, "raman_active": false, "kinetic_energy": "N 84%", "motion": "bends CHON₄ groups"}, {"frequency_cm-1": 1019, "symmetry": "Bg", "relative_intensity": null, "raman_active": true, "kinetic_energy": "N 84%", "motion": "bends CHON₄ groups"}, {"frequency_cm-1": 1030, "symmetry": "Ag", "relative_intensity": null, "raman_active": true, "kinetic_energy": "N 84%, C 15%"}, {"frequency_cm-1": 1030, "symmetry": "Bu (⊥ b)", "relative_intensity": 0, "raman_active": false, "kinetic_energy": "N 84%, C 15%"}, {"frequency_cm-1": 1066, "symmetry": "Au (∥ b)", "relative_intensity": 1, "raman_active": false, "kinetic_energy": "N 88%", "motion": "stretches C–N symmetrically"}, {"frequency_cm-1": 1069, "symmetry": "Bg", "relative_intensity": null, "raman_active": true, "kinetic_energy": "N 88%", "motion": "stretches C–N symmetrically"}, {"frequency_cm-1": 1072, "symmetry": "Ag", "relative_intensity": null, "raman_active": true, "kinetic_energy": "N 87%", "motion": "stretches C–N symmetrically"}, {"frequency_cm-1": 1073, "symmetry": "Bu (⊥ b)", "relative_intensity": 5, "raman_active": false, "kinetic_energy": "N 87%", "motion": "stretches C–N symmetrically"}, {"frequency_cm-1": 1132, "symmetry": "Au (∥ b)", "relative_intensity": 0, "raman_active": false, "kinetic_energy": "N 86%"}, {"frequency_cm-1": 1133, "symmetry": "Bg", "relative_intensity": null, "raman_active": true, "kinetic_energy": "N 85%"}, {"frequency_cm-1": 1136, "symmetry": "Ag", "relative_intensity": null, "raman_active": true, "kinetic_energy": "N 88%"}, {"frequency_cm-1": 1136, "symmetry": "Bu (⊥ b)", "relative_intensity": 0, "raman_active": false, "kinetic_energy": "N 88%"}, {"frequency_cm-1": 1207, "symmetry": "Au (∥ b)", "relative_intensity": 2, "raman_active": false, "kinetic_energy": "N 93%", "motion": "stretches N–N"}, {"frequency_cm-1": 1209, "symmetry": "Bg", "relative_intensity": null, "raman_active": true, "kinetic_energy": "N 93%", "motion": "stretches N–N"}, {"frequency_cm-1": 1225, "symmetry": "Ag", "relative_intensity": null, "raman_active": true, "kinetic_energy": "N 93%", "motion": "stretches N–N"}, {"frequency_cm-1": 1225, "symmetry": "Bu (⊥ b)", "relative_intensity": 0, "raman_active": false, "kinetic_energy": "N 93%", "motion": "stretches N–N"}, {"frequency_cm-1": 1307, "symmetry": "Ag", "relative_intensity": null, "raman_active": true, "kinetic_energy": "N 84%", "motion": "stretches N–N"}, {"frequency_cm-1": 1307, "symmetry": "Bu (⊥ b)", "relative_intensity": 2, "raman_active": false, "kinetic_energy": "N 83%", "motion": "stretches N–N"}, {"frequency_cm-1": 1313, "symmetry": "Au (∥ b)", "relative_intensity": 0, "raman_active": false, "kinetic_energy": "N 92%", "motion": "stretches N–N"}, {"frequency_cm-1": 1315, "symmetry": "Bg", "relative_intensity": null, "raman_active": true, "kinetic_energy": "N 94%", "motion": "stretches N–N"}, {"frequency_cm-1": 1328, "symmetry": "Au (∥ b)", "relative_intensity": 0, "raman_active": false, "kinetic_energy": "C 51%, N 46%", "motion": "stretches C–N antisymmetrically"}, {"frequency_cm-1": 1331, "symmetry": "Bg", "relative_intensity": null, "raman_active": true, "kinetic_energy": "C 54%, N 43%", "motion": "stretches C–N antisymmetrically"}, {"frequency_cm-1": 1338, "symmetry": "Bu (⊥ b)", "relative_intensity": 0, "raman_active": false, "kinetic_energy": "N 57%, C 40%", "motion": "stretches C–N antisymmetrically"}, {"frequency_cm-1": 1338, "symmetry": "Ag", "relative_intensity": null, "raman_active": true, "kinetic_energy": "N 56%, C 40%", "motion": "stretches C–N antisymmetrically"}, {"frequency_cm-1": 1492, "symmetry": "Bu (⊥ b)", "relative_intensity": 0, "raman_active": false, "kinetic_energy": "H 64%, N 21%", "motion": "bends CHON₄ groups"}, {"frequency_cm-1": 1493, "symmetry": "Ag", "relative_intensity": null, "raman_active": true, "kinetic_energy": "H 65%, N 22%", "motion": "bends CHON₄ groups"}, {"frequency_cm-1": 1497, "symmetry": "Au (∥ b)", "relative_intensity": 5, "raman_active": false, "kinetic_energy": "H 52%, N 23%, C 15%"}, {"frequency_cm-1": 1509, "symmetry": "Bg", "relative_intensity": null, "raman_active": true, "kinetic_energy": "H 58%, N 26%", "motion": "bends CHON₄ groups"}, {"frequency_cm-1": 1640, "symmetry": "Bu (⊥ b)", "relative_intensity": 1, "raman_active": false, "kinetic_energy": "H 77%", "motion": "bends H₂O groups"}, {"frequency_cm-1": 1650, "symmetry": "Au (∥ b)", "relative_intensity": 0, "raman_active": false, "kinetic_energy": "H 91%", "motion": "bends H₂O groups"}, {"frequency_cm-1": 1680, "symmetry": "Au (∥ b)", "relative_intensity": 10, "raman_active": false, "kinetic_energy": "C 57%, H 19%", "motion": "stretches C–O"}, {"frequency_cm-1": 1686, "symmetry": "Bu (⊥ b)", "relative_intensity": 24, "raman_active": false, "kinetic_energy": "C 53%, H 27%", "motion": "stretches C–O"}, {"frequency_cm-1": 1694, "symmetry": "Ag", "relative_intensity": null, "raman_active": true, "kinetic_energy": "C 56%, H 21%, O 17%", "motion": "stretches C–O"}, {"frequency_cm-1": 1702, "symmetry": "Bg", "relative_intensity": null, "raman_active": true, "kinetic_energy": "C 44%, H 36%"}, {"frequency_cm-1": 1731, "symmetry": "Ag", "relative_intensity": null, "raman_active": true, "kinetic_energy": "H 81%", "motion": "bends H₂O groups"}, {"frequency_cm-1": 1736, "symmetry": "Bg", "relative_intensity": null, "raman_active": true, "kinetic_energy": "H 68%, C 20%", "motion": "bends H₂O groups"}, {"frequency_cm-1": 2910, "symmetry": "Bu (⊥ b)", "relative_intensity": 100, "raman_active": false, "kinetic_energy": "H 90%", "motion": "stretches N–H"}, {"frequency_cm-1": 2910, "symmetry": "Ag", "relative_intensity": null, "raman_active": true, "kinetic_energy": "H 90%", "motion": "stretches N–H"}, {"frequency_cm-1": 3011, "symmetry": "Au (∥ b)", "relative_intensity": 33, "raman_active": false, "kinetic_energy": "H 90%", "motion": "stretches N–H"}, {"frequency_cm-1": 3033, "symmetry": "Bg", "relative_intensity": null, "raman_active": true, "kinetic_energy": "H 90%", "motion": "stretches N–H"}, {"frequency_cm-1": 3352, "symmetry": "Ag", "relative_intensity": null, "raman_active": true, "kinetic_energy": "H 94%", "motion": "stretches O–H"}, {"frequency_cm-1": 3357, "symmetry": "Bg", "relative_intensity": null, "raman_active": true, "kinetic_energy": "H 94%", "motion": "stretches O–H"}, {"frequency_cm-1": 3367, "symmetry": "Au (∥ b)", "relative_intensity": 41, "raman_active": false, "kinetic_energy": "H 94%", "motion": "stretches O–H"}, {"frequency_cm-1": 3399, "symmetry": "Bu (⊥ b)", "relative_intensity": 5, "raman_active": false, "kinetic_energy": "H 95%", "motion": "stretches O–H"}, {"frequency_cm-1": 3653, "symmetry": "Ag", "relative_intensity": null, "raman_active": true, "kinetic_energy": "H 94%", "motion": "stretches O–H"}, {"frequency_cm-1": 3655, "symmetry": "Bg", "relative_intensity": null, "raman_active": true, "kinetic_energy": "H 94%", "motion": "stretches O–H"}, {"frequency_cm-1": 3671, "symmetry": "Au (∥ b)", "relative_intensity": 11, "raman_active": false, "kinetic_energy": "H 94%", "motion": "stretches O–H"}, {"frequency_cm-1": 3675, "symmetry": "Bu (⊥ b)", "relative_intensity": 22, "raman_active": false, "kinetic_energy": "H 94%", "motion": "stretches O–H"}]}, "ground_state": {"method": "r²SCAN+rVV10", "program": "dft", "energy_above_hull_meV_per_atom": 175, "magnetic_order": "none"}, "notes_on_the_results": {"notes": ["The Born charges, as means over directions and each element's atoms, are 1.16 for Na, 1.23 for C, −1.18 for O, −0.49 for N and 0.65 for H. A line's dipole needn't follow from the mean Born charges, since their principal values run from 0.40 to 2.54 for C, from −2.38 to −0.74 for O, from −1.39 to 0.56 for N and from 0.14 to 1.91 for H.", "The lowest vibration at Γ, at 33 cm⁻¹, is too near zero to tell whether the crystal would distort.", "The remaining notes are on the crystal's structure and ground state.", "Its volume ends 5% smaller than in the measured structure from which it began."]}, "run_times": {"this_property": ["r²SCAN+rVV10 finite-difference Γ-point phonons with their ground state (44 atoms, 20 k-points): 10 min on 16 vCPUs (Intel Xeon).", "r²SCAN DFPT permittivity and Born charges with their ground state (44 atoms, 20 k-points, further k-points of its own for the field's response): 19 s on 16 vCPUs (Intel Xeon).", "Together these used 2.9 vCPU-hours."]}}